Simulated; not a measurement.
{"formula": "SrRu3O12", "space_group": "R3c", "property": "surface energy and work function", "of": {"face": "(1 0 -1 1)", "terminations": ["O, with half a plane of O at 0.42 Å, O at 0.51 Å, Ru (out of RuO) at 0.82 Å, O at 2.51 Å, 2 O at 2.64 Å, Sr at 2.93 Å, Ru (out of RuO) at 3.59 Å and O at 3.68 Å beneath it as cut", "O (out of RuO), with Ru at 1.53 Å, O at 1.65 Å, O at 2.05 Å, O at 2.22 Å, O (out of RuO) at 2.68 Å, half a plane of O at 3.20 Å and RuO at 3.66 Å beneath it as cut"]}, "method": {"name": "r²SCAN on a slab", "program": "dft", "known_error": "In our r²SCAN tests on four faces of Fe and Ni, work functions were 0.25 to 1.0 eV too low, and Fe's mean surface energy matched measurement; other magnets' are untested."}, "notes": ["The slab was started in the crystal's magnetic order, and no other was tried at the face.", "The surface stress is rough: in our test on one face of a metal, it went from 0.8 to 1.9 N/m with the mesh and the thickness.", "The cut isn't flat, but goes round some atoms.", "The cut breaks 3.5 Sr–O (2.52 Å) bonds per nm², for the two new faces together.", "The slab's two sides differ, so its energy and stress are their means, and any pair of numbers is in the order of the terminations.", "The slab is bare and stoichiometric. A learned potential (PET-OMat) chose its cut, and r²SCAN relaxed it from the crystal's own positions, with its middle held. A reconstruction may have been missed, and no other thickness was tried.", "The remaining notes are on the crystal's structure and ground state.", "Without a U, r²SCAN can turn an insulating oxide or halide with moments into a metal.", "r²SCAN can give a metal moments that are too large, or that the real one lacks, and can choose the wrong order."], "caution": "Some of these results are doubtful; see the notes after them.", "values": {"mean_surface_energy_J_per_m2": 0.14, "work_function_eV": [6.13, 6.23], "mean_tensile_surface_stress_averaged_over_directions_N_per_m": -0.1, "outer_atoms_move_out_from_slab_middle_A": [{"O": 0.02}, {"O": 0.11}]}, "structure": {"cell": {"a": 8.785, "c": 28.5}, "sites": [["Sr", "6a", 0, 0, 0], ["Ru", "18b", 0.0139, 0.3632, 0.2738], ["O", "18b", 0.0176, 0.4733, 0.3241], ["O", "18b", 0.0773, 0.2325, 0.5619], ["O", "18b", 0.0867, 0.5354, 0.9501], ["O", "18b", 0.0962, 0.5402, 0.5977]], "relaxed_in": "r²SCAN", "starting_structure": "a calculated one from the Alexandria database", "slab": {"atoms": 64, "thickness_A": 14.7, "surface_cell": {"a": 8.79, "b": 10.77, "gamma": 114.1}}}, "ground_state": {"method": "r²SCAN", "program": "dft", "energy_above_hull_meV_per_atom": 127, "magnetic_order": "ferromagnetic", "kind_of_order_is_decided_in_this_method": false}, "notes_on_the_results": {"notes": ["Relaxing moves O atoms by up to 2.1 Å, so the values are of a face that has rearranged, and may no longer end as it was cut.", "The surface energy is so low that long-range dispersion forces, which r²SCAN lacks, may add much to it.", "The atoms of so soft a crystal can stay where they began, with forces under the limit, so the outer atoms' moves are unsure.", "The remaining notes are on the crystal's structure and ground state.", "The magnetic order is undecided, since the lowest states are too close to rank with confidence.", "The ground state's Fermi level lies about 0.2 eV above a gap of about 2.5 eV, with 4 electrons between them for every 32 atoms."]}, "run_times": {"this_property": ["The learned potential PET-OMat, first guess at the structure, which DFT may not use (32 atoms): 11 s on 4 vCPUs (AMD EPYC).", "The learned potential PET-OMat, screening and relaxations of candidate slabs, 4 runs: from 2.9 min (at most 96 atoms, 1 face) to 7.7 min (at most 172 atoms, 4 faces) on 16 vCPUs (AMD EPYC), summing to 22 min.", "r²SCAN relaxation in a fixed cell, 4 runs (64 atoms, spin-polarised, cell with vacuum): from 4.6 min (25 k-points, 15 steps) to 14 min (20 k-points, 12 steps) on 16 vCPUs (AMD EPYC), summing to 43 min.", "r²SCAN single point, 7 runs (spin-polarised): from 90 s (32 atoms, 7×7×7 k-mesh) to 9.4 min (64 atoms, 42 k-points, cell with vacuum) on 16 vCPUs (AMD EPYC), summing to 39 min.", "Together these used 27 vCPU-hours.", "These runs were for 4 cuts of its faces together."]}}